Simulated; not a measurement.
{"material": "amorphous SiO₂/largely crystalline HfO₂ with an oxide layer of 75% Ta and 25% Gd", "family": "dipole layers between amorphous silica and largely crystalline hafnia", "design": {"dopant": "Gd", "codopant": "Ta", "share": 75}, "added_cations_1e14_per_cm2": {"Gd": 1.81, "Ta": 5.44}, "method": "Learned potentials made this structure. NEP89 quenched the two films, and PET-MAD relaxed them, and then, with every mass set to 25 u, melted the middle of the stack at 5000 K, held it at 3200 K for 4.5 ps, cooled it to 1400 K in 9 ps and then to 100 K, and relaxed it. r²SCAN in VASP at 420 eV (PAW, Γ point, dipole correction) then relaxed it for up to 12 steps, towards 0.12 eV/Å. Atoms tagged 0 stayed where the potentials put them, and those tagged 2 moved as one body. A threshold shift is the vacuum step of a blank, which is the same stack with a layer of HfO₂, less this stack's. The learned potential is poor for open 4f shells, so it melted Y in place of Gd, and only the DFT relaxation tells the two apart. There Gd is trivalent, with its 4f electrons held in the core, so their levels are left out of the gap. Our DFT code has no PAW file of Eu, Gd or Yb with 4f in the core, so VASP calculated these cells. The undoped ones are our DFT code's.", "check_against_measurements": "This method missed its check: for six elements, differences between mean shifts were 0.32 V off, where 0.25 was allowed and predicting no change gives 0.44. That supports a large change's direction, and not its size. The other quantities are unchecked. Measured with Gd alone, in other stacks: about −0.35 V from a cap of unknown dose, though +0.11 V without the gate's silicon overlayer (Caraveo-Frescas et al., Applied Physics Letters, 2012).", "limits": "There is no silicon channel, gate metal or fixed charge, and the layer was put at the interface by hand. The potentials have no explicit long-range electrostatics. PET-MAD's energies favour large dipoles more than r²SCAN's do, so it probably exaggerates differences between layers. The slab's free faces can set its gap. The melt's height is fixed by an assumed volume for each oxide, which the added thickness mostly repeats.", "note": "This is one small glass. Its step scatters from glass to glass by 0.6 to 1.2 V, depending on the layer, so only the mean of many is a prediction. A state's shares are of its weight inside VASP's PAW spheres, and another division would give other shares.", "zero_of_the_shifts": "The blank only adds HfO₂ to HfO₂, which should shift nothing, yet its vacuum step lies 0.26 ± 0.05 V from that of the stack with no layer, for an unknown cause. So the zero of these shifts is unsure by about that much, and those from the blank were mostly more negative than the measured ones. This layer's mean shift is negative from the blank and positive from the stack with no layer, so the calculation doesn't show which way it moves a threshold.", "threshold_shift_of_all_cells_V": {"mean": -0.2, "standard_error": 0.069, "cells": 125, "mean_from_the_stack_with_no_layer": 0.067}, "r2SCAN": {"vacuum_step_hafnia_less_silica_eV": -1.869, "slab_gap_eV": 3.233, "highest_filled_state_shares": {"O": 0.99, "Si": 0.01, "Hf": 0.0, "Ta": 0.01, "Gd": 0.0}, "lowest_empty_state_shares": {"O": 0.13, "Si": 0.0, "Hf": 0.03, "Ta": 0.81, "Gd": 0.02}, "threshold_shift_V": 0.985, "largest_force_left_eV_per_angstrom": 0.287, "dopants": {"Gd": {"effective_coordination_number": 5.44, "oxygen_bond_angstrom": 2.273, "share_of_its_oxygens_on_Si": 0.0, "share_of_its_oxygens_on_Hf": 0.55}, "Ta": {"effective_coordination_number": 4.21, "oxygen_bond_angstrom": 1.889, "share_of_its_oxygens_on_Si": 0.05, "share_of_its_oxygens_on_Hf": 0.55}}, "Si_O_Si_bridges": 48, "oxygens_on_one_Si": 1, "O_O_bonds": 0}, "structure_from_the_learned_potentials": {"cell_angstrom": [10.5, 10.5, 30.0], "elements": "O Si O O O O Si O O O Si O O Si O O Si Si Si O O Si O O O Si Si O Si O O O Si O O Si Si O O Si O Si O Si O O O O Si Si O O Si O O Si O O Si O O O O O O O Si O O O Si O O O Hf O O O O O Hf O O Hf O O Hf O O O Hf O O O Hf O O O Hf O Hf O O O O O O O O O O O Hf O O Hf Hf Hf O O Hf O O Hf Hf Hf Hf Hf Hf Hf O O O Hf Hf Hf O O O O O O Hf O Ta Gd O O O O Gd O Ta Ta O Ta O Ta O O O O O O Ta O O O O O", "tags": "01001000101100110111010010110011010010011000100000010010000101110110111111221222111211221221211221211122211212222211212222212122211111112111121211111111111111111111111111", "positions_angstrom": [[7.891, 5.193, 6.532], [9.276, 1.787, 10.846], [6.822, 0.282, 8.262], [1.609, 0.13, 8.213], [1.994, 1.514, 10.459], [0.536, 1.276, 6.091], [8.693, 3.921, 7.197], [8.406, 7.182, 8.234], [3.501, 9.001, 12.189], [0.491, 7.145, 8.126], [8.892, 4.676, 10.305], [7.848, 1.719, 10.043], [2.058, 3.404, 5.583], [9.74, 7.282, 9.172], [9.717, 6.104, 10.314], [7.072, 8.935, 10.136], [4.563, 2.6, 8.471], [2.405, 7.936, 11.608], [3.353, 5.061, 11.673], [7.363, 4.992, 10.827], [5.439, 8.671, 7.966], [10.018, 9.295, 11.41], [3.94, 5.146, 5.444], [1.858, 6.798, 5.853], [3.078, 5.193, 10.079], [4.308, 0.776, 6.142], [6.089, 5.944, 11.131], [0.922, 8.553, 11.924], [6.03, 9.64, 9.116], [7.02, 7.79, 6.06], [6.031, 9.749, 12.405], [3.996, 1.08, 12.146], [7.302, 1.797, 8.528], [9.868, 8.72, 9.894], [4.41, 7.724, 5.698], [0.564, 7.515, 6.53], [7.13, 8.693, 11.744], [9.622, 7.086, 5.902], [4.414, 2.258, 5.394], [3.227, 2.201, 11.219], [10.013, 0.402, 11.52], [1.221, 1.483, 9.015], [6.127, 2.892, 8.569], [3.434, 6.524, 6.18], [4.954, 5.133, 11.984], [3.928, 3.719, 7.516], [5.436, 10.142, 5.785], [4.317, 1.161, 7.734], [8.194, 6.815, 6.653], [3.628, 3.622, 5.928], [8.135, 2.38, 7.244], [8.634, 4.257, 14.085], [0.884, 2.815, 6.512], [3.536, 6.479, 7.79], [10.18, 1.61, 9.413], [1.424, 10.497, 6.591], [8.848, 4.271, 8.757], [2.868, 0.084, 5.854], [5.616, 8.594, 6.349], [9.594, 3.456, 11.113], [0.703, 9.109, 6.272], [6.595, 7.191, 12.037], [2.87, 3.553, 12.109], [4.819, 10.148, 10.093], [10.112, 3.799, 6.423], [4.166, 2.678, 10.017], [3.696, 6.522, 9.365], [1.507, 2.741, 8.028], [5.276, 6.534, 9.83], [8.671, 8.808, 12.236], [4.587, 10.115, 11.702], [2.826, 7.743, 10.041], [3.123, 0.958, 20.994], [6.765, 8.747, 20.193], [10.113, 0.685, 23.077], [8.365, 10.069, 22.79], [9.116, 8.403, 18.598], [6.613, 9.747, 24.602], [8.364, 7.345, 22.598], [8.36, 2.096, 22.59], [10.107, 4.994, 19.172], [4.33, 5.258, 15.049], [10.004, 3.434, 20.599], [4.862, 8.6, 24.179], [10.105, 8.751, 20.837], [4.84, 0.838, 19.017], [1.361, 8.601, 24.183], [1.361, 4.823, 22.792], [10.365, 3.069, 16.282], [4.862, 10.07, 22.787], [8.362, 3.346, 24.176], [6.518, 3.368, 20.023], [8.363, 4.82, 22.79], [1.223, 3.672, 18.74], [8.368, 7.53, 20.519], [3.113, 2.054, 24.546], [3.117, 7.305, 24.555], [10.082, 6.18, 20.916], [6.612, 5.934, 23.081], [1.499, 1.06, 19.084], [10.199, 10.039, 19.208], [8.159, 0.802, 18.705], [4.86, 4.822, 22.791], [6.609, 7.306, 24.55], [6.611, 2.054, 24.544], [3.154, 6.157, 20.817], [9.02, 7.361, 15.428], [4.858, 7.347, 22.595], [1.406, 9.001, 18.992], [4.86, 2.096, 22.59], [10.108, 2.053, 24.549], [1.362, 10.071, 22.79], [3.112, 0.685, 23.075], [1.359, 7.349, 22.6], [3.277, 3.758, 17.1], [8.286, 2.174, 20.384], [8.364, 8.599, 24.181], [2.963, 5.059, 18.883], [3.111, 9.747, 24.603], [1.358, 2.098, 22.593], [4.861, 3.346, 24.176], [10.114, 9.746, 24.606], [10.109, 7.304, 24.558], [1.36, 7.602, 20.534], [10.112, 5.936, 23.084], [1.364, 2.443, 20.49], [1.36, 3.349, 24.178], [6.614, 0.683, 23.075], [3.111, 5.937, 23.083], [6.368, 9.879, 18.559], [1.295, 6.171, 19.098], [3.295, 3.409, 20.16], [6.662, 1.013, 20.999], [6.653, 4.789, 18.489], [4.896, 7.378, 20.428], [4.927, 2.149, 20.513], [6.611, 4.495, 24.604], [6.591, 6.342, 21.038], [8.2, 6.017, 19.105], [4.635, 8.756, 18.816], [4.962, 5.72, 19.004], [10.111, 4.494, 24.606], [3.134, 10.082, 19.4], [3.11, 4.495, 24.606], [4.665, 3.495, 15.722], [10.094, 5.504, 15.195], [8.593, 3.37, 18.415], [2.867, 0.0, 17.198], [7.061, 5.835, 16.822], [5.813, 3.019, 14.197], [1.747, 2.122, 17.138], [3.146, 8.672, 20.842], [9.034, 2.003, 17.063], [8.318, 7.216, 17.112], [5.633, 0.123, 16.557], [3.246, 6.771, 15.521], [8.263, 1.863, 12.455], [4.036, 10.444, 15.82], [3.74, 8.64, 15.17], [3.132, 6.536, 17.283], [1.591, 6.352, 14.933], [10.016, 0.919, 20.79], [9.861, 5.745, 17.27], [2.645, 6.429, 12.313], [7.678, 2.732, 13.922], [6.987, 8.574, 17.225], [5.943, 3.438, 17.02], [10.292, 0.651, 17.27], [8.046, 1.689, 15.496], [3.6, 1.791, 15.339]]}, "structure_after_r2SCAN": {"cell_angstrom": [10.5, 10.5, 30.0], "elements": "O Si O O O O Si O O O Si O O Si O O Si Si Si O O Si O O O Si Si O Si O O O Si O O Si Si O O Si O Si O Si O O O O Si Si O O Si O O Si O O Si O O O O O O O Si O O O Si O O O Hf O O O O O Hf O O Hf O O Hf O O O Hf O O O Hf O O O Hf O Hf O O O O O O O O O O O Hf O O Hf Hf Hf O O Hf O O Hf Hf Hf Hf Hf Hf Hf O O O Hf Hf Hf O O O O O O Hf O Ta Gd O O O O Gd O Ta Ta O Ta O Ta O O O O O O Ta O O O O O", "tags": "01001000101100110111010010110011010010011000100000010010000101110110111111221222111211221221211221211122211212222211212222212122211111112111121211111111111111111111111111", "positions_angstrom": [[7.891, 5.193, 6.532], [9.28, 1.787, 10.855], [6.822, 0.282, 8.262], [1.609, 0.13, 8.213], [1.994, 1.52, 10.459], [0.536, 1.276, 6.091], [8.693, 3.921, 7.197], [8.406, 7.182, 8.234], [3.515, 8.986, 12.188], [0.491, 7.145, 8.126], [8.896, 4.679, 10.3], [7.852, 1.723, 10.044], [2.058, 3.404, 5.583], [9.74, 7.282, 9.172], [9.717, 6.109, 10.319], [7.07, 8.928, 10.132], [4.563, 2.6, 8.471], [2.416, 7.925, 11.605], [3.356, 5.048, 11.669], [7.366, 4.991, 10.818], [5.439, 8.671, 7.966], [10.032, 9.29, 11.399], [3.94, 5.146, 5.444], [1.858, 6.798, 5.853], [3.08, 5.179, 10.075], [4.308, 0.776, 6.142], [6.091, 5.936, 11.128], [0.933, 8.547, 11.915], [6.03, 9.64, 9.116], [7.02, 7.79, 6.06], [6.039, 9.747, 12.402], [3.997, 1.071, 12.143], [7.302, 1.797, 8.528], [9.87, 8.722, 9.886], [4.41, 7.724, 5.698], [0.564, 7.515, 6.53], [7.134, 8.687, 11.736], [9.622, 7.086, 5.902], [4.414, 2.258, 5.394], [3.231, 2.198, 11.222], [10.042, 0.394, 11.512], [1.221, 1.483, 9.015], [6.127, 2.892, 8.569], [3.434, 6.524, 6.18], [4.958, 5.123, 11.984], [3.928, 3.719, 7.516], [5.436, 10.142, 5.785], [4.317, 1.161, 7.734], [8.194, 6.815, 6.653], [3.628, 3.622, 5.928], [8.135, 2.38, 7.244], [8.657, 4.214, 14.176], [0.884, 2.815, 6.512], [3.536, 6.479, 7.79], [10.181, 1.609, 9.42], [1.424, 10.497, 6.591], [8.848, 4.271, 8.757], [2.868, 0.084, 5.854], [5.616, 8.594, 6.349], [9.603, 3.462, 11.109], [0.703, 9.109, 6.272], [6.597, 7.187, 12.033], [2.872, 3.544, 12.123], [4.819, 10.139, 10.095], [10.112, 3.799, 6.423], [4.167, 2.674, 10.018], [3.696, 6.51, 9.36], [1.507, 2.741, 8.028], [5.276, 6.517, 9.826], [8.677, 8.809, 12.219], [4.592, 10.107, 11.701], [2.834, 7.734, 10.038], [3.264, 0.982, 20.994], [6.929, 8.775, 20.167], [10.243, 0.743, 23.063], [8.495, 10.126, 22.776], [9.311, 8.374, 18.617], [6.743, 9.804, 24.588], [8.494, 7.403, 22.584], [8.49, 2.153, 22.577], [10.239, 5.013, 19.184], [4.509, 5.229, 15.106], [10.123, 3.466, 20.597], [4.992, 8.657, 24.166], [10.236, 8.794, 20.853], [4.96, 0.876, 19.025], [1.491, 8.659, 24.169], [1.491, 4.88, 22.779], [10.471, 3.064, 16.292], [4.992, 10.127, 22.774], [8.492, 3.404, 24.163], [6.642, 3.394, 20.04], [8.493, 4.878, 22.777], [1.35, 3.694, 18.76], [8.511, 7.558, 20.514], [3.243, 2.112, 24.533], [3.247, 7.363, 24.541], [10.216, 6.222, 20.918], [6.742, 5.992, 23.068], [1.641, 1.073, 19.099], [10.34, 10.056, 19.227], [8.273, 0.812, 18.733], [4.99, 4.879, 22.778], [6.739, 7.364, 24.536], [6.741, 2.112, 24.531], [3.282, 6.194, 20.822], [9.161, 7.35, 15.426], [4.988, 7.404, 22.581], [1.538, 9.031, 19.018], [4.99, 2.153, 22.577], [10.238, 2.11, 24.536], [1.492, 10.128, 22.776], [3.242, 0.743, 23.062], [1.489, 7.406, 22.587], [3.442, 3.769, 17.181], [8.406, 2.204, 20.381], [8.494, 8.656, 24.167], [3.094, 5.075, 18.915], [3.241, 9.805, 24.589], [1.488, 2.155, 22.579], [4.991, 3.404, 24.163], [10.244, 9.803, 24.592], [10.239, 7.361, 24.545], [1.488, 7.631, 20.529], [10.242, 5.994, 23.071], [1.483, 2.465, 20.485], [1.49, 3.406, 24.165], [6.744, 0.741, 23.061], [3.241, 5.994, 23.07], [6.491, 9.931, 18.572], [1.422, 6.181, 19.114], [3.417, 3.43, 20.182], [6.784, 1.05, 20.996], [6.785, 4.816, 18.519], [5.031, 7.408, 20.423], [5.049, 2.184, 20.515], [6.741, 4.552, 24.591], [6.724, 6.393, 21.037], [8.333, 6.013, 19.136], [4.789, 8.786, 18.838], [5.094, 5.725, 19.044], [10.241, 4.551, 24.593], [3.272, 10.105, 19.403], [3.24, 4.552, 24.593], [4.805, 3.474, 15.784], [10.243, 5.459, 15.193], [8.71, 3.376, 18.431], [3.001, -0.033, 17.22], [7.127, 5.917, 16.874], [5.909, 2.933, 14.255], [1.873, 2.12, 17.118], [3.278, 8.691, 20.829], [9.135, 1.993, 17.08], [8.451, 7.244, 17.114], [5.734, 0.146, 16.597], [3.422, 6.753, 15.562], [8.324, 1.831, 12.446], [4.156, 10.441, 15.82], [3.898, 8.615, 15.208], [3.292, 6.538, 17.332], [1.775, 6.298, 14.971], [10.152, 0.964, 20.784], [9.967, 5.737, 17.284], [2.645, 6.418, 12.303], [7.766, 2.658, 13.956], [7.197, 8.675, 17.236], [6.118, 3.445, 17.071], [10.409, 0.649, 17.308], [8.161, 1.604, 15.516], [3.669, 1.807, 15.395]]}, "run_times": ["melt and quench of 2 cells with the learned potential PET-MAD, 64 runs (170 atoms): 2,797 to 6,468 s each on 4 vCPUs (AMD EPYC, Intel Xeon).", "r²SCAN relaxation in VASP, 127 runs (170 atoms): 1,144 to 11,300 s each on 16 vCPUs (AMD EPYC, Intel Xeon).", "HSE06 single point in VASP, 4 runs (170 atoms): 1,618 to 2,633 s each on 16 vCPUs (AMD EPYC)."]}